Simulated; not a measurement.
{"title": "A matched pair for the selective deposition of HfO₂: Hf(MeCp)₂Me(OMe), with no inhibitor, on Cu(111) and on hydroxylated cristobalite", "precursor": "Hf(MeCp)₂Me(OMe) [methoxo(methyl)bis(methylcyclopentadienyl)hafnium]", "series": ["Selective deposition: each precursor, with no inhibitor, on two surfaces. The first is bare Cu(111), and the second is α-cristobalite SiO₂(101) with 4.9 single silanols per nm²", "Selective deposition: Hf(MeCp)₂Me(OMe) [methoxo(methyl)bis(methylcyclopentadienyl)hafnium], with no inhibitor, on two surfaces. The first is bare Cu(111), and the second is each member in turn"], "method": "Plane-wave PAW DFT, on periodic slabs. Learned potentials quenched any glass and proposed the poses and paths, and r²SCAN+rVV10 refined the lowest, so it gives the structures, bond lengths and charges. The other functionals' energies are single points on those structures, with hybrids only where the slab has a gap. A lower pose or path may exist, and only a few sorts of first reaction were searched.", "known_errors": "Such calculations failed our test of whether they predict a measured selectivity. A kinetic rule, which we fixed beforehand, turned their energies into a call of growth on one surface, on the other, or with no selectivity. It was right for 22 of 50 published cases (44%), where always saying “no selectivity” is right for 25. Of the 25 selective cases it got 6 and had 3 backwards, and it called 9 of the other 25 selective. Where all the functionals agreed it was right for 19 of 38. On 24 further cases it got 11, as does that same guess. This tests the slabs, the energies and that rule together, and says nothing of any one energy's accuracy. The simpler comparisons of rates that are given here weren't tested themselves, and neither they nor the methods' agreement should be read as a forecast of whether or where a film grows. Each surface is one small, ideal patch, which is taken to stay as it is. A rate is that of the most reactive site that was found, however scarce, so a face with few such sites can seem as reactive as one with many. Steps, grain boundaries, dirt, later reactions, the precursor's decomposition in the gas and the growth of nuclei are left out, so a ratio of first steps' rates isn't a film's selectivity. This method's transition states missed our check against measurements: r²SCAN+rVV10 put 18 of 19, mostly of small molecules on silicon and metals, lower against the gas than experiments do, and was off by 0.38 eV on average (76% of their mean size, or 3.7 decades in a rate at 250 °C), and rev-vdW-DF2 by 0.30 eV (59%). A second check judged r²SCAN+rVV10's mean errors by pass marks that we fixed beforehand. Its measurements are mostly of small molecules, and its desorptions mostly of weakly bound ones, near 200 K. The 55 free-energy barriers to desorption from metals were 22% off, mostly too high, which passes, but is no better than guessing one value for all (rev-vdW-DF2 was 30% off, mostly too low, and misses). Without Au and Ag r²SCAN+rVV10's error is 32%, which would miss. The 31 on bare oxides and graphite were 18% off, which passes (rev-vdW-DF2 was 29% off, and misses). The 20 prefactors of desorption were 1.5 decades off, mostly too high, which only just passes, but is no better than guessing one value for all. The 16 free-energy barriers to a first reaction on metals were 26% off, mostly too low, which misses (rev-vdW-DF2 was 26% off, mostly too low, and misses). The 14 free-energy barriers to a layer's decomposition on metals were 51% off, mostly too high, which misses, and is no better than guessing one value for all (rev-vdW-DF2 was 50% off, and misses). The worst was four times too high, in a perfect layer that left its fragments no free site, and 3 more layers gave no value. The 10 chances that a precursor reacts at a collision were 4.2 decades off, too high in 8, which misses, and is no better than guessing one value for all (rev-vdW-DF2 was 4.0 decades off, too high in 8, and misses). About half of those references are our estimates from the dose that saturates a face, whereas the calculation is for its best site. The 12 chances that H₂ or CH₄ reacts at a collision with a metal were 1.6 decades off, too high in 12, which passes (rev-vdW-DF2 was 1.0 decades off, too high in 10, and passes). The 43 full layers' densities were 27% off, which misses. On metals the outcome was right for 42 of 43 molecules that react on heating, and 18 of 27 that leave whole, which misses. Another 5 of its slowest cases hadn't ended. No rate was checked for a precursor of Mo, Ru or Hf, on a native oxide, or for any precursor on a layer.", "definitions": "Energies are electronic ones, in eV, with no zero-point term. A binding energy, a top and a reaction energy count from the surface and the molecule apart, and are negative where they lie lower. A reaction's top is its highest saddle, or what stands in for one, and its products may lie higher still. Its barrier is that top above the whole molecule's bound state, as it's given. No barrier was searched between that state and the gas or a path's start, so the desorption barrier is taken as the binding's size. A reaction's values are those of the site where its path was followed, and its product may lie lower at another. A table of the fastest reaction's rates takes each method's own fastest at each temperature. A star marks what is bound to the surface, and ·H a molecule or ligand that has taken up a hydrogen.", "rates": {"about": "Rates are by transition-state theory, from each named method's energies on r²SCAN+rVV10's structures, with a value for each temperature. The spread is the range of the methods' logarithms. rev-vdW-DF2 and optB88-vdW are close kin, so their agreement shows little. Gases are ideal, with their translation, rigid rotation, symmetry number and spin. Calculated vibrations are r²SCAN+rVV10's harmonic ones, of the whole molecule and of the surface's light atoms that it engages. A small imaginary one counts as real, and any under 50 cm⁻¹ is raised to that. Estimated vibrations come from a rule of ours, which turns a gas's rigid motions into soft vibrations and is fitted to calculated ones, so their prefactors are only typical ones. On 919 calculated states, most of them outside that fit, it misses the free energy's thermal part by 12% on average (about 13-fold in a rate at 280 °C), and by far more with bulky ligands, so it's shifted to match a like calculated state where there is one. Every site is taken to cover 0.2 nm², to match the calculated one, to ignore its neighbours and to trap each molecule that strikes it while it's empty. Desorption follows from that by detailed balance. “At once” marks a constant over kT/h, about 10¹³ s⁻¹, where this theory fails and no spread is given. A reaction's rate is how fast an unreacted site is converted for good, if that were its only reaction. A product can fall back until its by-product leaves, or until a further step uses it up, which is assumed to take a second. Only the time that a site spends unreacted is counted, so a rate can exceed that step's. An H atom that splits off an arriving molecule on a metal is assumed not to return. The rate includes the wait for a molecule, so it can't exceed the collisions, and methods that all reach that limit may still differ on the barrier. Tunnelling, other conformers and a weakly bound molecule's free gliding are left out, so the spread isn't the whole error. These are single steps on an ideal face, and not rates of growth.", "celsius": [150, 250, 350], "pressures_Pa": {"precursor": 10}}, "surfaces": {"Cu(111)": {"is": "bare Cu(111)", "work_function_eV": {"r²SCAN+rVV10": 4.94}}, "hydroxylated cristobalite": {"is": "α-cristobalite SiO₂(101) with 4.9 single silanols per nm²", "slab's_band_edges_from_the_vacuum_eV": {"r²SCAN+rVV10": {"highest_filled": -8.31, "lowest_empty": -1.59}, "HSE06-D3(BJ)": {"highest_filled": -9.17, "lowest_empty": -1.4}}}}, "precursor_on_the_clean_surfaces": {"Cu(111)": {"cell": "1.48 nm², 108 atoms before the gas, 3×3 k-points and 540 eV", "whole_molecule": {"held_by": "no bond or hydrogen bond, going by distances", "shortest_distances_Å": {"its H to the face's Cu": 1.98}, "bader_charge_of_the_bound_molecule_e": 0.03, "binding_energy_eV": {"r²SCAN+rVV10": -1.19, "rev-vdW-DF2": -0.87, "optB88-vdW": -1.08, "spread": "0.32 eV (27%)"}, "vibrations": "calculated", "desorption": {"log10_prefactor_per_second_at_250_C": 18.1, "log10_rate_constant_per_second": {"r²SCAN+rVV10": [4.6, 7.2, 9.0], "rev-vdW-DF2": [8.3, 10.2, 11.5], "optB88-vdW": [5.9, 8.3, 9.8], "spread": [3.7, 3.0, 2.5]}}}, "fastest_reaction_by_r²SCAN+rVV10_at_250_C": {"equation": "Hf(MeCp)₂Me(OMe) → C₁₄H₁₉HfO* + H*, by C–H scission", "doubts": ["Some of these results are doubtful; see the notes after them."], "sort": "scission of one of its C–H bonds", "lengths_at_its_top_Å": {"C–H, parting": 1.7}, "bader_charge_of_the_gas's_atoms_at_its_end_e": -0.62, "barrier_eV": {"r²SCAN+rVV10": 1.13, "rev-vdW-DF2": 1.34, "optB88-vdW": 1.42, "spread": "0.29 eV (26%)"}, "reaction_energy_eV": {"r²SCAN+rVV10": -1.23, "rev-vdW-DF2": -0.53, "optB88-vdW": -0.6, "spread": "0.70 eV (57%)"}, "vibrations": "calculated", "log10_prefactor_per_second_at_250_C": 10.9, "notes_on_the_results": {"doubts": ["By r²SCAN+rVV10 at 250 °C its H could return within a second, so its rate holds only if that H is carried off.", "Its reaction energy is that of a lower form of the product, to which no way was calculated."]}}, "log10_rate_of_the_fastest_reaction_per_site_per_second": {"r²SCAN+rVV10": [-1.3, -1.9, -2.1], "rev-vdW-DF2": [-7.6, -6.8, -6.2], "optB88-vdW": [-6.1, -5.6, -5.2], "spread": [6.3, 4.9, 4.1]}, "other_reactions": [{"equation": "Hf(MeCp)₂Me(OMe) → Hf(MeCp)₂(OMe)* + Me*", "doubts": ["Some of these results are doubtful; see the notes after them."], "r²SCAN+rVV10": {"reaction_energy_eV": -1.2}, "notes_on_the_results": {"doubts": ["Its top is a constrained structure, and no saddle.", "At 250 °C its product mostly falls back."]}}]}, "hydroxylated cristobalite": {"cell": "1.63 nm², 112 atoms before the gas, 1×1 k-points and 540 eV", "whole_molecule": {"held_by": "1 hydrogen bond between its O and the face's H", "shortest_distances_Å": {"its O to the face's H": 1.59}, "its_most_stretched_bond": "Hf–O, by 4%", "bader_charge_of_the_bound_molecule_e": 0.07, "binding_energy_eV": {"r²SCAN+rVV10": -1.13, "rev-vdW-DF2": -1.0, "optB88-vdW": -1.31, "HSE06-D3(BJ)": -1.23, "ωB97M-V": -1.19, "spread": "0.31 eV (27%)"}, "vibrations": "calculated", "desorption": {"log10_prefactor_per_second_at_250_C": 19.5, "log10_rate_constant_per_second": {"r²SCAN+rVV10": [7.3, 9.6, 11.2], "rev-vdW-DF2": [8.8, 10.9, 12.3], "optB88-vdW": [5.1, 7.9, 9.8], "HSE06-D3(BJ)": [6.2, 8.7, 10.5], "ωB97M-V": [6.6, 9.1, 10.8], "spread": [3.7, 3.0, 2.5]}}}, "fastest_reaction_by_r²SCAN+rVV10_at_250_C": {"equation": "O–H* + Hf(MeCp)₂Me(OMe) → O–Hf(MeCp)₂Me* + MeOH", "sort": "exchange of its OMe with the face's O–H", "lengths_at_its_top_Å": {"O–H, parting": 1.11, "H–O, forming": 1.31, "Hf–O, forming": 2.38}, "barrier_eV": {"r²SCAN+rVV10": 0.33, "rev-vdW-DF2": 0.35, "optB88-vdW": 0.34, "HSE06-D3(BJ)": 0.39, "ωB97M-V": 0.38, "spread": "0.06 eV (18%)"}, "reaction_energy_with_the_by_product_in_the_gas_eV": {"r²SCAN+rVV10": -0.78, "rev-vdW-DF2": -0.67, "optB88-vdW": -0.93, "HSE06-D3(BJ)": -0.99, "ωB97M-V": -0.9, "spread": "0.32 eV (41%)"}, "desorption_barrier_of_the_by_product_eV": {"r²SCAN+rVV10": 0.75, "rev-vdW-DF2": 0.68, "optB88-vdW": 0.78, "HSE06-D3(BJ)": 0.7, "ωB97M-V": 0.73, "spread": "0.10 eV (13%)"}, "vibrations": "calculated", "log10_prefactor_per_second_at_250_C": 10.8}, "log10_rate_of_the_fastest_reaction_per_site_per_second": {"r²SCAN+rVV10": [3.9, 2.6, 1.4], "rev-vdW-DF2": [2.6, 1.2, 0.2], "optB88-vdW": [4.1, 3.9, 2.8], "HSE06-D3(BJ)": [4.0, 2.9, 1.7], "ωB97M-V": [3.9, 2.6, 1.5], "spread": [1.5, 2.7, 2.6]}, "other_reactions": [{"equation": "O–H* + Hf(MeCp)₂Me(OMe) → O–Hf(MeCp)₂(OMe)* + CH₄", "r²SCAN+rVV10": {"reaction_energy_with_the_by_product_in_the_gas_eV": -2.42}}]}}, "comparison": {"about": "These are calculated steps on ideal slabs, and no forecast of whether or where a film grows, even where the methods agree. A rule that we built on such steps called 22 of 50 published cases of selective deposition rightly (44%), where always saying “no selectivity” gets 25. What follows comes from the same states as the rates above. The precursor's uptake is how often an empty site gains it for at least a second. Where the bound molecule stays that long, every collision is assumed to count, less any that a calculated saddle before that state turns back. Otherwise it's the collisions times the chance of its likeliest reaction that leaves its central atom there. It has a range where a product can fall back or carry that atom off, or where the whole molecule, if it ignored its neighbours, would fill most sites but leaves within a second, as the further step that uses that state up takes a second or no time. Where r²SCAN+rVV10 has a by-product leave within that second, its calculated exit is the further step, and gives no range.", "log10_of_the_precursor's_uptake_on_Cu(111)_over_that_on_hydroxylated cristobalite": {"r²SCAN+rVV10": ["-5.1 to 0.1", "-4.4 to 0.6", "-3.5 to 0.8"], "rev-vdW-DF2": ["-10.2 to -1.9", "-8.0 to -1.3", "-6.5 to -0.8"], "optB88-vdW": ["-10.3 to -2.1", "-9.5 to -2.9", "-8.0 to -2.5"], "spread": [5.2, 4.5]}, "at_250_C": "By r²SCAN+rVV10, on Cu(111) the precursor is taken up by reacting (Hf(MeCp)₂Me(OMe) → C₁₄H₁₉HfO* + H*, by C–H scission), at about 10^-2 s⁻¹, or at very roughly 10^3 s⁻¹ if the product of another path (Hf(MeCp)₂Me(OMe) → Hf(MeCp)₂(OMe)* + Me*), which can fall back, is used up at once. On Cu(111) that holds only if the H that it loses doesn't return. On hydroxylated cristobalite the precursor is taken up by reacting (O–H* + Hf(MeCp)₂Me(OMe) → O–Hf(MeCp)₂Me* + MeOH), at about 10^3 s⁻¹. Its calculated uptake is left undecided between the two by r²SCAN+rVV10, but at least tenfold faster on hydroxylated cristobalite by rev-vdW-DF2 and optB88-vdW."}, "run_times": {"about": "Measured hours of all the calculations that this pair draws on, most of which other records share. A card is a GPU.", "programs": ["dft", "dft", "PET-MAD-S 1.6.0", "dft-python", "simple-dftd3 1.7"], "r²SCAN+rVV10": {"core_hours": 1878.34}, "rev-vdW-DF2": {"core_hours": 74.84}, "optB88-vdW": {"core_hours": 63.9}, "HSE06-D3(BJ)": {"core_hours": 26.68}, "ωB97M-V": {"core_hours": 55.86, "card_hours": 0.01}, "searches, and other runs": {"core_hours": 253.83, "card_hours": 0.07}}}